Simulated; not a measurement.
{"formula": "SmFeC2", "space_group": "Amm2", "property": "magnetic moments under pressure", "method": {"name": "r²SCAN, from cells of slightly less and more volume with the shape and atoms relaxed, at 0 K", "program": "our DFT code", "known_error": "In our tests of r²SCAN on three strongly magnetic metals, the net moment's fall with pressure was within 12% of the measured one in two of them, but three times too small in YFe₂, and in 29 crystals whose d ln m/d ln V was 1 or more, another meta-GGA found no magnetic order in half, and typically differed by a factor of two in the rest; none of those tests used our PAW files with 4f in the core."}, "notes": ["The remaining notes are on the crystal's structure and ground state.", "Sm is calculated as trivalent, with its 4f electrons held in the core, so their moment and levels are left out. Its PAW file is pslibrary's, regenerated with an added f projector that was set by agreement with VASP.", "r²SCAN puts the magnetic metals Cr, Fe and Co too low in energy beside many of their compounds, so one that has been made can seem unstable, most of all where that element is among its competing phases.", "r²SCAN can give a metal moments that are too large, or that the real one lacks, and can choose the wrong order."], "caution": "The crystal's structure or ground state is in some doubt; see the notes after the results.", "values": {"log_moment_slope_with_log_volume": 1.31, "hydrostatic_bulk_modulus_GPa": 143}, "structure": {"cell": {"a": 3.882, "b": 4.542, "c": 5.942}, "sites": [["Sm", "2a", 0, 0, 0], ["Fe", "2b", 0.5, 0, 0.407], ["C", "4e", 0.5, 0.155, 0.7165]], "relaxed_in": "r²SCAN", "starting_structure": "a calculated one from the Materials Project"}, "ground_state": {"method": "r²SCAN", "program": "our DFT code", "energy_above_hull_meV_per_atom": 5, "magnetic_order_without_4f_moments": "antiferromagnetic"}, "notes_on_the_results": {"notes": ["With 2% less and more volume (steps of 0.02 in ln V), and the shape and atoms relaxed, in the same magnetic order, the pressure changes by +2.98 and −2.72 GPa, which is a bulk modulus of 143 GPa. Each 1% of volume changes a by 0.50%, b by 0.24% and c by 0.26%.", "The integral of the spin density's size, which is 0.62 μB per atom, changes by −2.63% when squeezed and by +2.61% when stretched, so d ln m/d ln V is 1.31.", "The remaining notes are on the crystal's structure and ground state.", "In its magnetic order, a distortion shifts atoms by up to 0.03 Å, which is averaged out in the structure that is given."]}, "run_times": {"this_property": ["Our DFT code, r²SCAN relaxation in a fixed cell, 6 runs (16 atoms, 500 k-points, spin-polarised): from 52 s (1 step) to 2.9 min (7 steps) on 16 vCPUs (AMD EPYC), summing to 11 min."]}}